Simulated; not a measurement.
{"formula": "Cs2MgCrBr6", "space_group": "C2/m", "property": "relaxed structure and formation energy", "method": {"name": "r²SCAN+U+rVV10 (U = 1 eV on Cr)", "program": "dft", "known_error": "On oxides and halides with a U in our tests, it missed measured formation enthalpies by 0.03 eV per atom and volumes by 2% on average. Its competing phases and elements may have used any of our builds. Put on one zero, their energies agreed within 0.13 meV per atom in nine of ten, but about one magnetic run in fifty ended in another state."}, "notes": ["A learned potential took the relaxation's first steps, and DFT finished it. No distortion of lower symmetry was looked for, except any that an order of spins or orbitals brings, so the crystal may be unstable against one.", "The hull is built from a list of measured and predicted phases of these elements, in the same method. Most of those were relaxed by a learned potential and then loosely by DFT, which in a few left the potential's cell as it was.", "The energies of the metals with a U, and of O₂, F₂ and Cl₂, each have a shift that is fitted to measured formation enthalpies.", "A label such as Cs1 counts that element's sites, in the structure's order.", "The formation energy is relative to bcc Cs, hcp Mg, Cr's fitted energy and solid Br₂.", "Our list of phases has no other structure of this formula, so none was compared.", "In our tests on five chlorides and bromides, the gap in r²SCAN with a U was up to 1.5 eV too narrow.", "r²SCAN+U+rVV10 can choose the wrong magnetic order, or give one to a crystal that really has none.", "With a U, an order of the d orbitals can distort a crystal far more than it really does."], "caution": "Some of these results are doubtful; see the notes after them.", "structure": {"cell": {"a": 13.278, "b": 7.484, "c": 13.292, "beta": 108.13}, "sites": [["Cs", "4i", 0.1293, 0, 0.3719], ["Cs", "4i", 0.2917, 0, 0.8743], ["Mg", "2a", 0, 0, 0], ["Mg", "2d", 0, 0.5, 0.5], ["Cr", "4i", 0.4176, 0, 0.2424], ["Br", "4i", 0.1962, 0, 0.1164], ["Br", "4i", 0.3682, 0, 0.6144], ["Br", "8j", 0.0428, 0.256, 0.875], ["Br", "8j", 0.1183, 0.2599, 0.6343]], "relaxed_in": "r²SCAN+U+rVV10 (U = 1 eV on Cr)", "before_relaxation": {"source": "a calculated one from the Alexandria database", "space_group": "R-3m", "cell": {"a": 7.737, "c": 38.386}, "sites": [["Cs", "6c", 0, 0, 0.1231], ["Cs", "6c", 0, 0, 0.2923], ["Mg", "3a", 0, 0, 0], ["Mg", "3b", 0, 0, 0.5], ["Cr", "6c", 0, 0, 0.4138], ["Br", "18h", 0.1571, 0.8429, 0.4564], ["Br", "18h", 0.166, 0.834, 0.6257]]}}, "values": {"formation_energy_eV_per_atom": -1.662, "energy_above_hull_meV_per_atom": 19, "band_gap_eV": 1.05, "gap_is_direct": false, "least_direct_gap_eV": 1.18, "density_g_per_cm3": 4.35, "volume_Å3_per_atom": 31.38, "magnetic_order": "ferromagnetic", "kind_of_order_is_decided_in_this_method": false, "net_moment_μB_per_formula_unit": 4.0, "dimensions_of_bonding": 3, "is_polar": false, "nearest_neighbours_Å": {"Cr–Br": 2.56, "Mg–Br": 2.58, "Cs–Br": 3.75}, "neighbours": {"Cs1": "12 Br at 3.75 to 4.04 Å [CsBr₁₂ anticuboctahedron]", "Cs2": "12 Br at 3.75 to 3.89 Å [CsBr₁₂ cuboctahedron]", "Mg1 and Mg2": "6 Br at 2.58 to 2.71 Å [MgBr₆ octahedron, angles 85 to 95°]", "Cr": "6 Br (4 at 2.56 to 2.57 and 2 at 2.89 to 2.90 Å) [CrBr₆ octahedron, uneven bonds, angles 85 to 93°]", "Br1 and Br2": "1 Mg at 2.58 to 2.65 Å, 1 Cr at 2.89 to 2.90 Å and 4 Cs at 3.75 to 3.89 Å", "Br3 and Br4": "1 Cr at 2.56 to 2.57 Å, 1 Mg at 2.67 to 2.71 Å and 4 Cs at 3.80 to 4.04 Å"}, "shortest_distances_of_other_pairs_Å": {"Mg–Cr": 3.25}, "lowest_mixture_of_other_formulas": [{"formula": "CsCrBr3", "space_group": "C2/c", "share_of_atoms": 0.5, "formation_energy_eV_per_atom": -1.456, "structure_is_from": "the Materials Project"}, {"formula": "CsMgBr3", "space_group": "P6_3/mmc", "share_of_atoms": 0.5, "formation_energy_eV_per_atom": -1.908, "structure_is_from": "the Materials Project"}], "energy_above_that_mixture_meV_per_atom": 19}, "notes_on_the_results": {"notes": ["Another state ties with parallel spins, which are shown by convention.", "The crystal's relaxation began in space group R-3m with 20 atoms in the primitive cell, and didn't keep that symmetry.", "Through its 6 Br, Mg1 shares corners with 6 Cr. Through its 6 Br, Mg2 shares faces with 2 Cr. Through its 6 Br, Cr shares a face with 1 Mg, and corners with 3 Mg. That count leaves out Cs.", "The magnetic order is undecided, since the lowest states are too close to rank with confidence.", "Occupations of the d shells' natural orbitals, out of 1 for each spin, with U = 1 eV on Cr: Cr, majority 0.99 × 3, 0.98, 0.30 and minority 0.17, 0.09, 0.05, 0.04 × 2.", "The electrons with a U may settle in several states, and this is the lowest that a search found in this cell. The orbitals with a U have less symmetry than the starting structure, and the atoms were free to follow.", "The band gap is indirect, from the zone-boundary point k = (0, 0, 0.5) to a point near k = (0, 0.49, 0). Both edges of the gap belong to the majority spin. The least direct gap within one spin lies at a point near k = (0.09, 0.45, 0.08). Here k is in the reciprocal axes of the conventional cell."]}, "run_times": {"relaxation_and_ground_state": ["The learned potential PET-OMat, first guess at the structure, which DFT may not use (20 atoms): 12 s on 4 vCPUs (AMD EPYC).", "r²SCAN+U+rVV10 single point (20 atoms, 25 k-points, spin-polarised): 54 s on 16 vCPUs (Intel Xeon).", "r²SCAN+U+rVV10 search for the lowest filling of the orbitals, 3 runs (20 atoms, 4 k-points, spin-polarised, light settings): 46 s to 11 min each on 4 vCPUs (Intel Xeon), summing to 14 min.", "r²SCAN+U+rVV10 single point, 27 runs (spin-polarised): from 9 s (20 atoms, 16 k-points, light settings) to 35 s (40 atoms, 36 k-points) on 16 vCPUs (Intel Xeon), summing to 8.7 min.", "r²SCAN+U+rVV10 relaxation, 3 runs (20 atoms, 32 k-points, spin-polarised): from 52 s (5 steps) to 55 s (7 steps) on 16 vCPUs (Intel Xeon), summing to 2.6 min.", "r²SCAN+U+rVV10 single point with band energies, 3 runs (20 atoms, 72 k-points, spin-polarised): from 32 s (bands at 54 k-points) to 47 s (bands at 27 k-points) on 16 vCPUs (Intel Xeon), summing to 2.1 min.", "Together these used 4.8 vCPU-hours."]}}